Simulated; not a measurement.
{"formula": "In3GeO6", "space_group": "Cmc2_1", "property": "Seebeck coefficient against doping and temperature", "of": {"carriers": "holes"}, "method": {"name": "Boltzmann equation at a constant relaxation time, on HSE06's bands with spin–orbit coupling, as our own script fitted them to its levels and r²SCAN's", "program": "The DFT code and BoltzTraP2 26.3.1", "known_error": "In our tests on five undoped semimetals at 300 K, it had the wrong sign in two, and missed the measured coefficients by 8 to 79 μV/K, while it gave another, Fe₂VAl, a false gap of about 1 eV. In later tests with the DFT code on ScAs and WSi₂, whose bands overlap by over 1 eV, it had the right signs, and missed their small coefficients by up to 7 μV/K. Our only test on a doped crystal whose bands overlap by over 0.1 eV in r²SCAN was Cu₃SbSe₄, which is really a semiconductor, and there it missed measured coefficients by up to 370 μV/K."}, "notes": ["Each mass is that of one parabolic band with as many holes and the same conductivity or Seebeck coefficient. Those are of the holes alone, and count the undoped crystal's own among them.", "The values without an axis are for grains of all orientations side by side.", "While one sign of carrier conducts, the coefficient depends on how the relaxation time changes with energy, and not on its length. The second set of values has scattering in proportion to the density of states, which in doped crystals missed measurements by more, nearly always falling short, and sometimes had the wrong sign. Among undoped semimetals it had the measured sign in CoSi, NbP, NbAs, TaAs and ScAs, but on r²SCAN's bands not in Fe₂VAl.", "Doping only moves the Fermi level in the static crystal's bands, which is crude at 10²¹ per cm³. Phonon drag and polarons are left out, and whether the crystal can be so doped or so heated isn't calculated."], "caution": "Some of these results are doubtful; see the notes after them.", "values": {"net_doping_per_cm3": [1e+18, 1e+19, 1e+20, 1e+21], "seebeck_coefficient_microvolt_per_K": {"300 K": [-1, -1, -1, -3], "600 K": [-2, -2, -3, -6], "900 K": [-3, -3, -4, -7]}, "seebeck_coefficient_with_scattering_by_density_of_states_microvolt_per_K": {"300 K": [3, 3, 3, 5], "600 K": [7, 7, 6, 7], "900 K": [12, 12, 11, 10]}, "seebeck_coefficient_by_axis_microvolt_per_K": {"a": {"300 K": [-1, -1, -1, -4], "600 K": [-2, -2, -2, -7], "900 K": [-2, -2, -3, -8]}, "b": {"300 K": [0, 0, 0, -4], "600 K": [0, 0, -1, -5], "900 K": [-1, -1, -2, -5]}, "c": {"300 K": [-2, -2, -2, -3], "600 K": [-4, -4, -4, -5], "900 K": [-6, -6, -6, -8]}}, "conductivity_over_relaxation_time_1e18_per_ohm_m_s": {"300 K": [220, 220, 220, 210], "600 K": [220, 220, 220, 210], "900 K": [220, 220, 220, 210]}, "conductivity_over_relaxation_time_by_axis_1e18_per_ohm_m_s": {"a": {"300 K": [180, 180, 180, 170], "600 K": [180, 180, 180, 170], "900 K": [180, 180, 180, 170]}, "b": {"300 K": [200, 200, 200, 190], "600 K": [200, 200, 200, 190], "900 K": [200, 200, 200, 190]}, "c": {"300 K": [280, 280, 280, 260], "600 K": [280, 280, 280, 260], "900 K": [280, 280, 280, 260]}}, "undoped_seebeck_coefficient_microvolt_per_K": {"300 K": -1, "600 K": -2, "900 K": -3}, "undoped_seebeck_coefficient_with_scattering_by_density_of_states_microvolt_per_K": {"300 K": 3, "600 K": 7, "900 K": 12}, "undoped_seebeck_coefficient_by_axis_microvolt_per_K": {"a": {"300 K": -1, "600 K": -2, "900 K": -2}, "b": {"300 K": 0, "600 K": 0, "900 K": -1}, "c": {"300 K": -2, "600 K": -4, "900 K": -6}}, "undoped_conductivity_over_relaxation_time_1e18_per_ohm_m_s": {"300 K": 220, "600 K": 220, "900 K": 220}, "undoped_conductivity_over_relaxation_time_by_axis_1e18_per_ohm_m_s": {"a": {"300 K": 180, "600 K": 180, "900 K": 180}, "b": {"300 K": 200, "600 K": 200, "900 K": 200}, "c": {"300 K": 280, "600 K": 280, "900 K": 280}}, "undoped_carriers_of_each_sign_per_cm3": {"300 K": 1.3e+21, "600 K": 1.3e+21, "900 K": 1.3e+21}, "fermi_level_below_the_valence_band_top_eV": {"300 K": [0.83, 0.83, 0.84, 0.99], "600 K": [0.83, 0.83, 0.84, 0.99], "900 K": [0.83, 0.83, 0.85, 1.0]}, "conductivity_mass_in_electron_masses": {"300 K": [0.39, 0.39, 0.4, 0.43], "600 K": [0.4, 0.4, 0.4, 0.43], "900 K": [0.4, 0.4, 0.4, 0.44]}, "seebeck_mass_in_electron_masses": {"300 K": [0.41, 0.41, 0.41, 0.41], "600 K": [0.41, 0.41, 0.41, 0.41], "900 K": [0.42, 0.42, 0.41, 0.39]}, "overlap_of_these_bands_eV": 1.64}, "structure": {"cell": {"a": 8.679, "b": 10.659, "c": 5.596}, "sites": [["In", "4a", 0, 0.0873, 0], ["In", "8b", 0.2068, 0.3834, 0.0292], ["Ge", "4a", 0, 0.3335, 0.5355], ["O", "4a", 0, 0.2775, 0.8451], ["O", "4a", 0, 0.4984, 0.5668], ["O", "8b", 0.163, 0.0093, 0.2584], ["O", "8b", 0.1644, 0.2794, 0.3796]], "relaxed_in": "r²SCAN", "starting_structure": "a calculated one from the Alexandria database"}, "ground_state": {"method": "r²SCAN", "program": "dft", "energy_above_hull_meV_per_atom": 131, "magnetic_order": "none"}, "notes_on_the_results": {"notes": ["The bands are r²SCAN's, corrected by a fit to HSE06's own levels at 38 k-points. Near the edges the fit misses a point that is left out of it by about 2 meV, on average.", "The bands have an overlap of 1.64 eV, against an overlap of 1.45 eV in r²SCAN with spin–orbit coupling. A narrow gap or an overlap can change much with the method, and these results with it. HSE06 was made self-consistent on a thin k-mesh, which can widen a narrow gap by about 0.05 eV.", "Within 0.3 eV of their top, the valence bands have maxima at a point near k = (0.07, 1, 0.5) (2 valleys). Here k is in the reciprocal axes of the conventional cell. Valleys with a barrier of under 15 meV between them count as one.", "BoltzTraP2 interpolated the bands from 751 k-points that symmetry leaves distinct, and misses further points in and around the overlap by about 7 meV.", "If the real crystal has a gap, even HSE06 may leave it too narrow or closed, since the structure was relaxed without one, which can move the bonds that set it.", "The undoped crystal's own electrons and holes change the coefficient by 10 μV/K or more up to 10²¹ per cm³ at 300 K, up to 10²¹ at 600 K and up to 10²¹ at 900 K, and the second set's often at heavier doping and lower temperature too. Those values, of which some even have their sign reversed, hang on the overlap, and on giving electrons and holes the same relaxation time.", "The undoped values hang on the overlap, and the coefficient above all on the assumption that electrons and holes have the same relaxation time. At 300, 600 and 900 K the two sets disagree even in its sign, so the bands alone don't settle it.", "No doping that was calculated gives the coefficient the carriers' own sign, so they have no power factor."]}, "run_times": {"this_property": ["r²SCAN+SOC single point with band energies, 13 runs (20 atoms, 200 k-points): from 40 s (bands at 8 k-points) to 97 s (bands at 86 k-points) on 16 vCPUs (AMD EPYC), summing to 16 min.", "Gaussian-process model of a hybrid's correction to the bands, 3 runs: 1 to 2 s each on 4 vCPUs (AMD EPYC), summing to 5 s.", "HSE06+SOC single point with band energies, 5 runs (20 atoms, 3×3×3 k-mesh, bands at 6 k-points, light settings): 1.7 to 1.9 min each on 32 vCPUs (AMD EPYC), summing to 8.7 min.", "BoltzTraP2, band interpolation and Boltzmann transport (20 atoms, 12 bands, 751 irreducible k-points): 22 s on 4 vCPUs (AMD EPYC).", "BoltzTraP2, band interpolation and search for valleys (20 atoms, 12 bands, 751 irreducible k-points): 17 s on 4 vCPUs (AMD EPYC).", "Together these used 9.0 vCPU-hours."]}}